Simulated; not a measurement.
{"fragment": "SiH3SiH", "formula": "Si2H4", "face": "PtSi(011)", "about": "Part of a network of reactions for the thermal atomic layer deposition of PtSi on itself. The slab was cut from the crystal at rev-vdW-DF2's lattice (a = 5.657, b = 3.626, c = 5.967 Å), and is 8.2 Å thick, with its lowest 50% of atoms held and Si outermost. In rev-vdW-DF2 it had the lowest surface energy of 37 endings of 9 low-index faces that aren't polar, each in its smallest cell, at chemical potentials midway between those of the film's equilibria with its two neighbouring solids. In rev-vdW-DF2's tests of this slab with Cl, CO and an adatom, a finer k-mesh than the energies' moved an energy of adsorption by up to 0.02 eV (1.4%), and more held layers by 0.11 eV (9.7%), where the percentages are of those energies' mean size.", "method": "Plane-wave PAW DFT. rev-vdW-DF2 made the structures and vibrations, from starts that learned potentials proposed, and r²SCAN+rVV10, optB88-vdW and RPBE are single points on those structures. optB88-vdW is close kin to rev-vdW-DF2, so their agreement shows little, and RPBE has no dispersion, so it binds large fragments too weakly. A star marks what is adsorbed. Each fragment is alone in its cell on a clean face, where a film that grows is crowded and rough. Energies are electronic, with no zero-point energy unless they say so. The slab is Pt48Si48, with its lowest 48 atoms held, in a cell of 1.58 nm² by 25 Å, with a dipole correction. Its k-mesh is 2×2 shifted for structures and 2×2 shifted for energies, which are extrapolated from a Gaussian smearing of 0.2 eV. Each energy had a search for lower electronic states. rev-vdW-DF2's also tested for a magnet, and the other methods have spin only where it found one. Free molecules and solids were relaxed in rev-vdW-DF2 too, in cells and meshes of their own, and each method has one cutoff for them and the slab. Atoms count as bonded within 1.22 times the sum of their covalent radii plus 0.1 Å, and hollows of different stacking aren't told apart. Wavenumbers are with the slab held still, so by the reduced mass the stretch of a bond to one of its atoms is too low, by up to about half where that atom is much the lighter.", "search": "The learned potential PET-MAD relaxed 40 starts, which were made by docking it at random sites. It then tried 16 changes to the lowest. Another learned potential relaxed 96 more starts. DFT relaxed 5 of the proposed structures.", "known_errors": ["Against 9 binding energies of H, O and small molecules on Ru, Rh and Ir, derived from measurements, the mean absolute error was 0.33 eV (29% of the mean size) in rev-vdW-DF2, 0.49 (43%) in r²SCAN+rVV10, 0.33 (29%) in optB88-vdW and 0.29 (25%) in RPBE. In rev-vdW-DF2, all of them were too strong. RPBE's error is mostly that of NH₃ and two alkanes, which it binds too weakly or not at all. In rev-vdW-DF2, 7 differences between them of over 0.2 eV (0.61 on average) were 25% off, and 100% had the right sign. So rev-vdW-DF2 missed our pass mark (0.2 eV and 25%, with differences under 50% off and 85% right in sign). Trends between faces are barely tested. No measured case had a halogen, a precursor or a large ligand, or was on Mo or a compound.", "A random 75 early fragments were searched again, about three times as hard and from another seed. In rev-vdW-DF2 that found a state over 0.1 eV lower (3% of a mean formation energy) in 6 of them, by at most 0.8 eV. The larger ones among them had had about 50 to 65 starts on PET-MAD, where later ones have 112."], "formation_energy_eV": {"reaction": "2 SiH4(g) → SiH3SiH* + 2 H2(g)", "rev-vdW-DF2": -0.71, "r²SCAN+rVV10": -0.71, "optB88-vdW": -0.64, "RPBE": 0.01, "range": "0.72 eV, 139% of their mean size (0.07 eV without RPBE)", "signs": "too near zero to tell"}, "in_rev-vdW-DF2": {"bonded": "Si to 2 Pt and 1 Si", "bonds_to_the_slab_Å": {"Si1–Si(s)": [2.46], "Si1–Pt(s)": [2.52, 2.73]}, "own_bonds_Å": {"Si1–H2": 1.5, "Si1–Si3": 2.36, "Si3–H4": 1.5, "Si3–H5": 1.5, "Si3–H6": 1.49}, "bader_charge_e": 0.39, "bader_charges_e": {"Si1": 0.96, "H2": -0.63, "Si3": 2.0, "H4": -0.64, "H5": -0.64, "H6": -0.65}, "work_function_eV": {"clean": 5.07, "with_it": 4.98}, "d_band_centre_of_the_bonded_atoms_when_clean_eV": -3.4, "largest_move_of_a_slab_atom_Å": 0.26, "wavenumbers_cm-1": "57 73 96 134 203 236 412 465 483 549 696 821 893 900 2085 2106 2131 2151", "poses_and_their_eV_above_it_on_the_structures_mesh": [["Si to 2 Pt and 1 Si", 0.0], ["Si to 1 Pt and 1 Si", 0.05], ["Si to 2 Si", 0.16], ["Si to 2 Si", 0.2]], "structure_Å": "Si1 0.00 0.00 1.06; H2 0.31 1.19 1.92; Si3 -0.24 -1.84 2.52; H4 -0.78 -1.35 3.83; H5 1.08 -2.51 2.73; H6 -1.20 -2.83 1.94; Pt(s) -0.32 1.41 -1.25; Pt(s) 1.69 -0.61 -0.70; Si(s) -2.22 0.19 0.02"}, "run_times": ["a search for a fragment's poses with the learned potential PET-MAD (102 atoms): 135 s on 16 vCPUs (AMD EPYC).", "relaxations with a learned potential, and not DFT (102 atoms): 11 s on one shared H100.", "rev-vdW-DF2 relaxation of a slab, 6 runs (96 to 102 atoms): 43 to 3,094 s each on 16 vCPUs (AMD EPYC, Intel Xeon).", "rev-vdW-DF2 single point on a slab, with a search for lower electronic states, 4 runs (96 to 102 atoms): 25 to 375 s each on 16 vCPUs (AMD EPYC, Intel Xeon).", "r²SCAN+rVV10 single point on a slab, with a search for lower electronic states, 2 runs (96 to 102 atoms): 137 to 144 s each on 16 vCPUs (AMD EPYC).", "optB88-vdW single point on a slab, with a search for lower electronic states, 2 runs (96 to 102 atoms): 42 to 60 s each on 16 vCPUs (AMD EPYC, Intel Xeon).", "RPBE single point on a slab, with a search for lower electronic states, 2 runs (96 to 102 atoms): 25 to 27 s each on 16 vCPUs (AMD EPYC).", "rev-vdW-DF2 force constants of an adsorbate by finite differences in the DFT code (102 atoms): 701 s on 16 vCPUs (AMD EPYC)."]}